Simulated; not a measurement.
{"formula": "C9H8O2S", "space_group": "P2_1", "property": "band gap", "method": {"name": "HSE06, without phonons or spin–orbit coupling, but for the values that name the coupling", "program": "dft", "known_error": "In our tests on crystals of molecules or rare-gas atoms, HSE06's gap was 2 to 4.6 eV narrower than our G₀W₀'s and 3.8 narrower than one measured band gap, though 0.3 above one edge of absorption."}, "notes": ["Coordinates of k are in the reciprocal axes of the conventional cell."], "structure": {"cell": {"a": 5.947, "b": 9.203, "c": 7.728, "beta": 108.58}, "sites": [["C", "2a", 0.0356, 0, 0.4929], ["C", "2a", 0.0626, 0.7053, 0.1723], ["C", "2a", 0.1102, 0.1794, 0.2881], ["C", "2a", 0.1218, 0.6552, 0.8307], ["C", "2a", 0.1865, 0.0987, 0.4504], ["C", "2a", 0.1931, 0.4787, 0.6253], ["C", "2a", 0.2648, 0.283, 0.2508], ["C", "2a", 0.2714, 0.5558, 0.7881], ["C", "2a", 0.3977, 0.3716, 0.2215], ["H", "2a", 0.0778, 0.588, 0.1908], ["H", "2a", 0.0966, 0.9398, 0.62], ["H", "2a", 0.1214, 0.2374, 0.8922], ["H", "2a", 0.139, 0.7622, 0.3017], ["H", "2a", 0.3107, 0.4014, 0.5925], ["H", "2a", 0.3638, 0.1168, 0.5434], ["H", "2a", 0.4494, 0.54, 0.8808], ["H", "2a", 0.5075, 0.4513, 0.1879], ["O", "2a", 0.2045, 0.9093, 0.9926], ["O", "2a", 0.4765, 0.7051, 0.1268], ["S", "2a", 0.2369, 0.7559, 0.0362]], "relaxed_in": "r²SCAN+rVV10", "starting_structure": "a measured one from the Crystallography Open Database"}, "values": {"band_gap_eV": 4.28, "gap_type": "indirect", "valence_top_at": "zone-boundary point k = (0, 0, 0.5)", "conduction_bottom_at": "zone-boundary point k = (0.5, 0, −0.5)", "least_direct_gap_eV": 4.34, "least_direct_gap_at": "zone-boundary point k = (0.5, 0, −0.5)", "band_gap_with_spin_orbit_eV": 4.28}, "ground_state": {"method": "r²SCAN+rVV10", "program": "dft", "energy_above_hull_meV_per_atom": 309, "band_gap_eV": 3.54, "magnetic_order": "none"}, "notes_on_the_results": {"notes": ["Spin–orbit coupling doesn't change the gap in r²SCAN on this structure, and so is taken not to change HSE06's.", "The remaining notes are on the crystal's structure and ground state.", "Its volume ends 8% smaller than in the measured structure from which it began. The calculation leaves out thermal and zero-point expansion."]}, "run_times": {"this_property": ["HSE06 single point with band energies (40 atoms, 12 k-points, bands at 6 k-points): 23 s on 16 vCPUs (Intel Xeon).", "r²SCAN single point (40 atoms, 24 k-points): 20 s on 4 vCPUs (AMD EPYC).", "r²SCAN single point (40 atoms, 96 k-points): 18 s on 16 vCPUs (AMD EPYC).", "r²SCAN single point with band energies, 2 runs (40 atoms, 24 k-points): 10 s (bands at 20 k-points) and 20 s (bands at 77 k-points) on 16 vCPUs.", "r²SCAN+SOC single point with band energies (40 atoms, 24 k-points, with a search for the band edges over many further k-points): 1.7 min on 16 vCPUs (AMD EPYC).", "Together these used 47 vCPU-minutes.", "Of these, the runs added for a study of the band edges with spin–orbit coupling (methods run: r²SCAN, r²SCAN+SOC) used 41 vCPU-minutes.", "A calculation may also rest on runs that weren't added for it."]}}